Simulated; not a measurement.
{"formula": "C7H15N3O5", "space_group": "P2_1", "property": "Bader charges", "method": {"name": "r²SCAN+rVV10, with Bader's analysis of the density", "program": "our DFT code", "known_error": "In our tests on over 100 crystals, our DFT code's and VASP's mean charges of an element differed by 0.01 e in the median, and by about 0.3 e at most, in perchlorates, where our DFT code's match a calculation with all the electrons."}, "notes": ["Sites are numbered by element in the order of the structure's list, and are given only where an element's atoms differ by 0.05 e or more.", "A Bader charge is not an oxidation state: in a salt it's usually smaller, and in an alloy it also counts how the atoms share the space.", "Our own script averages the atoms' charges, and gives any maximum of the density on a bond between two like atoms of a non-metal or metalloid to those atoms.", "The remaining notes are on the crystal's structure and ground state.", "In a crystal of molecules, the gap in r²SCAN+rVV10 was typically 35 to 45% narrower than by G₀W₀ in our tests."], "values": {"mean_charges_e": {"C": 0.84, "H": 0.29, "O": -1.27, "N": -1.27}, "charges_of_unlike_sites_e": {"C1": -0.03, "C2": 0.37, "C3": 1.54, "C4": 0.33, "C5": 0.37, "C6": 1.75, "C7": 1.56, "H1": 0.6, "H2": 0.04, "H3": 0.05, "H4": 0.06, "H5": 0.5, "H6": 0.03, "H7": 0.62, "H8": 0.09, "H9": 0.08, "H10": 0.09, "H11": 0.52, "H12": 0.51, "H13": 0.09, "H14": 0.52, "H15": 0.48, "O1": -1.26, "O2": -1.24, "O3": -1.3, "O4": -1.29, "O5": -1.26, "N1": -1.31, "N2": -1.33, "N3": -1.16}, "mean_basin_volumes_Å3": {"C": 6.5, "H": 4.3, "O": 17.4, "N": 13.2}}, "structure": {"cell": {"a": 7.623, "b": 5.313, "c": 12.057, "beta": 103.03}, "sites": [["C", "2a", 0.0959, 0.005, 0.2519], ["C", "2a", 0.2148, 0.0154, 0.7307], ["C", "2a", 0.2273, 0.1981, 0.9155], ["C", "2a", 0.2523, 0.1873, 0.2853], ["C", "2a", 0.3025, 0.4107, 0.9982], ["C", "2a", 0.3258, 0, 0.642], ["C", "2a", 0.3394, 0.2308, 0.1852], ["H", "2a", -0.011, 0.3934, 0.4856], ["H", "2a", -0.0007, 0.0797, 0.1788], ["H", "2a", 0.0291, 0.9791, 0.3222], ["H", "2a", 0.0757, 0.0587, 0.6877], ["H", "2a", 0.1226, 0.4429, 0.1065], ["H", "2a", 0.1433, 0.8233, 0.2277], ["H", "2a", 0.1653, 0.5432, 0.5291], ["H", "2a", 0.2078, 0.3646, 0.3151], ["H", "2a", 0.2152, 0.8277, 0.7678], ["H", "2a", 0.2535, 0.5914, 0.96], ["H", "2a", 0.3301, 0.0182, 0.4461], ["H", "2a", 0.3776, 0.3235, 0.8055], ["H", "2a", 0.4491, 0.4131, 0.0129], ["H", "2a", 0.4493, 0.9226, 0.3537], ["H", "2a", 0.4892, 0.2052, 0.4134], ["O", "2a", 0.1186, 0.0429, 0.9371], ["O", "2a", 0.1196, 0.3763, 0.5048], ["O", "2a", 0.2652, 0.8531, 0.5583], ["O", "2a", 0.471, 0.1157, 0.6543], ["O", "2a", 0.4813, 0.1247, 0.1796], ["N", "2a", 0.2494, 0.3849, 0.1046], ["N", "2a", 0.2847, 0.1958, 0.8188], ["N", "2a", 0.3885, 0.0792, 0.3806]], "relaxed_in": "r²SCAN+rVV10", "starting_structure": "a measured one from the Crystallography Open Database"}, "ground_state": {"method": "r²SCAN+rVV10", "program": "our DFT code", "energy_above_hull_meV_per_atom": 109, "magnetic_order": "none"}, "run_times": {"this_property": ["Our DFT code, r²SCAN+rVV10 single point with Bader charges (60 atoms, 80 k-points): 43 s on 16 vCPUs (AMD EPYC)."]}}